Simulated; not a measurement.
{"material": "amorphous Hf₀.₆Zr₀.₄O₂ on InGaAs₂", "family": "amorphous oxides melted in DFT on cubic channels", "design": {"channel": "InGaAs2", "host": "Hf", "guest": "Zr", "share": 0.4, "nitrogen": 0}, "what": "one periodic stack of amorphous Hf₀.₆Zr₀.₄O₂ and InGaAs₂(001), with two interfaces", "formula": "Ga24Hf27In24Zr18As40O102", "method": "A stack is periodic, with two abrupt interfaces on InGaAs₂(001), and has no native oxide, interlayer, hydrogen or fixed charge. Both of the channel's faces end in Ga and In. The insulator has just enough extra anions to take the electrons of the faces' cut bonds. The channel is an unstrained, ordered cell of eight atoms, and not a random alloy. The insulator was first melted and quenched between the faces by the learned potential PET-MAD. It was melted again by Langevin dynamics in r²SCAN (420 eV, Γ point, steps of 3 fs, every mass set to 25 u), for 3.6 ps at 4500 K, and cooled over 8.1 ps. The channel was held as the potential had left it, and its outer three planes were freed below 1100 K. Then r²SCAN relaxed it for up to about eight steps at one k-point, with the channel's inner planes held, and lined up the two sides by the potentials at their atoms. The insulator's edges are medians over 6 cells of the glass alone, which PET-MAD quenched and r²SCAN relaxed. They are from PBE0 with 1/ε∞ of exact exchange, in one snapshot of PET-MAD's zero-point and 300 K vibrations. The channel's edges are HSE06's at r²SCAN's lattice, with the valence edge raised as spin–orbit coupling raises r²SCAN's. The code is our DFT code, but for the channel's lattice and spin–orbit shift and the glass's ε∞, which are VASP's.", "check_against_measurements": {"summary": "This method failed its check, on eight pairs whose measured values were already known, all by internal photoemission in one group. The insulator's conduction edge over the channel's valence edge was 0.46 eV off about its mean miss (root mean square), where 0.35 was asked. The same stacks gave about 0.6 without the DFT melt, and one value for every pair would give 0.22. The edge lay 0.4 eV too low on silicon, on average, with ZrO₂'s 0.9 eV too low, and 0.4 eV too high on Ge and GaAs. Barriers for holes weren't scored. The channel's gap, which the barrier for electrons subtracts, is unchecked, as are the density, the permittivity and the bonds.", "properties": {}}, "caveats": ["The channel's faces keep much of the shape that the potential gave them. In trials, about three quarters of silicon's bonds to the insulator outlasted the DFT melt, and a third of Ge's and GaAs's. A silica-rich glass may melt only in part, as half or more of a silica layer's bonds outlasted it too.", "A stack has a gap if r²SCAN gives it over 0.3 eV at its one k-point. The others are averaged in, and the mean is unsound if they are the majority.", "By our own rule, a cell is partly crystallised if its cations' strongest Bragg peak is over half a perfect crystal's. Glassy ones have 0.15 to 0.4 of it, and some lie between.", "The hybrid's gaps of these glasses can miss those of real films by about 2 eV either way. Silica's is 9.9 eV against a measured 8.9 (Afanas'ev and Stesmans, 2000)."], "against_photoemission": "This very pair wasn't compared. In the check's HfO₂ on InGaAs₂, without the DFT melt, the insulator's conduction edge over the channel's valence edge is within 0.1 eV of one group's measured value, and the barrier for holes is 0.55 eV above what follows from that group's gap of the insulator. This design may miss by another amount.", "this_stack": {"electron_barrier_ev": 2.655, "hole_barrier_ev": 2.622, "r2scan_gap_at_one_k_point_ev": 1.438}, "mean_of_all_stacks": {"electron_barrier_ev": 2.59, "hole_barrier_ev": 2.687, "percent_with_a_gap": 100.0}, "partly_crystallised": false, "strongest_bragg_peak_of_the_cations": 0.217, "mean_atom_of_the_channel_faces": {"bonds_to_insulator_anions": 2.25, "bonds_to_insulator_cations": 0.125, "bonds_along_the_face": 0.0, "share_with_under_four_bonds": 0.0}, "largest_force_left_ev_angstrom": 0.032, "without_the_dft_melt": {"electron_barrier_ev": 2.584, "hole_barrier_ev": 2.692}, "share_of_face_bonds_that_outlasted_the_dft_melt": 0.35, "share_of_insulator_bonds_that_outlasted_it": 0.17, "oxygen_oxygen_bonds": 0, "structure_from_learned_potential": {"lattice_angstrom": [[11.782, 0.0, 0.0], [0.0, 11.782, 0.0], [0.0, 0.0, 30.818]], "sites_fractional": [["Ga", 0.9807, 0.9873, 0.4696], ["In", 0.2854, 0.2774, 0.4773], ["Ga", 0.9921, 0.5057, 0.469], ["In", 0.2114, 0.7131, 0.4751], ["Ga", 0.4923, 0.0064, 0.4692], ["In", 0.761, 0.235, 0.4966], ["Ga", 0.4971, 0.4816, 0.4834], ["In", 0.7628, 0.7788, 0.4882], ["As", 0.1191, 0.372, 0.4316], ["As", 0.3807, 0.1336, 0.424], ["As", 0.1128, 0.8691, 0.4283], ["As", 0.3875, 0.6205, 0.4353], ["As", 0.6278, 0.366, 0.4382], ["As", 0.8754, 0.1324, 0.4309], ["As", 0.6207, 0.8745, 0.4322], ["As", 0.8762, 0.6427, 0.4291], ["Ga", 0.0009, 0.2495, 0.3831], ["In", 0.2474, 0.9988, 0.3814], ["Ga", 0.9962, 0.7486, 0.3803], ["In", 0.2532, 0.5004, 0.3831], ["Ga", 0.5076, 0.2567, 0.3829], ["In", 0.7487, 0.0003, 0.3823], ["Ga", 0.5008, 0.7487, 0.3846], ["In", 0.7491, 0.5005, 0.3855], ["As", 0.1151, 0.125, 0.3345], ["As", 0.385, 0.375, 0.3345], ["As", 0.1151, 0.625, 0.3345], ["As", 0.385, 0.875, 0.3345], ["As", 0.6151, 0.125, 0.3345], ["As", 0.885, 0.375, 0.3345], ["As", 0.6151, 0.625, 0.3345], ["As", 0.885, 0.875, 0.3345], ["Ga", 0.0, 0.0, 0.2867], ["In", 0.25, 0.25, 0.2867], ["Ga", 0.0, 0.5, 0.2867], ["In", 0.25, 0.75, 0.2867], ["Ga", 0.5, 0.0, 0.2867], ["In", 0.75, 0.25, 0.2867], ["Ga", 0.5, 0.5, 0.2867], ["In", 0.75, 0.75, 0.2867], ["As", 0.1151, 0.375, 0.2389], ["As", 0.385, 0.125, 0.2389], ["As", 0.1151, 0.875, 0.2389], ["As", 0.385, 0.625, 0.2389], ["As", 0.6151, 0.375, 0.2389], ["As", 0.885, 0.125, 0.2389], ["As", 0.6151, 0.875, 0.2389], ["As", 0.885, 0.625, 0.2389], ["Ga", 0.0, 0.25, 0.1911], ["In", 0.25, 0.0, 0.1911], ["Ga", 0.0, 0.75, 0.1911], ["In", 0.25, 0.5, 0.1911], ["Ga", 0.5, 0.25, 0.1911], ["In", 0.75, 0.0, 0.1911], ["Ga", 0.5, 0.75, 0.1911], ["In", 0.75, 0.5, 0.1911], ["As", 0.1151, 0.125, 0.1434], ["As", 0.385, 0.375, 0.1434], ["As", 0.1151, 0.625, 0.1434], ["As", 0.385, 0.875, 0.1434], ["As", 0.6151, 0.125, 0.1434], ["As", 0.885, 0.375, 0.1434], ["As", 0.6151, 0.625, 0.1434], ["As", 0.885, 0.875, 0.1434], ["Ga", 0.0013, 0.0104, 0.0946], ["In", 0.2519, 0.2474, 0.0933], ["Ga", 0.9929, 0.511, 0.0971], ["In", 0.244, 0.7547, 0.0965], ["Ga", 0.4961, 0.0089, 0.0969], ["In", 0.7432, 0.2602, 0.0949], ["Ga", 0.4982, 0.4972, 0.0963], ["In", 0.7485, 0.7535, 0.0977], ["As", 0.1074, 0.3862, 0.0515], ["As", 0.4017, 0.1346, 0.0415], ["As", 0.1274, 0.8912, 0.0471], ["As", 0.3821, 0.6258, 0.0504], ["As", 0.6156, 0.3915, 0.0442], ["As", 0.8882, 0.1451, 0.0486], ["As", 0.6147, 0.8847, 0.0539], ["As", 0.8863, 0.6435, 0.0476], ["Ga", 0.9586, 0.3106, 0.0045], ["In", 0.3023, 0.9685, 0.0009], ["Ga", 0.9827, 0.7925, 0.0046], ["In", 0.2512, 0.4958, 0.0052], ["Ga", 0.5536, 0.237, 0.9928], ["In", 0.7566, 0.0046, 0.0087], ["Ga", 0.5043, 0.7549, 0.0098], ["In", 0.7302, 0.5477, 0.9992], ["O", 0.9849, 0.2971, 0.6614], ["Zr", 0.6689, 0.4895, 0.6661], ["Hf", 0.8377, 0.0214, 0.7243], ["O", 0.3231, 0.4477, 0.761], ["Hf", 0.0083, 0.1161, 0.6494], ["O", 0.5462, 0.1288, 0.5041], ["O", 0.4872, 0.6801, 0.8948], ["O", 0.5033, 0.5422, 0.6352], ["Zr", 0.8745, 0.6, 0.7307], ["O", 0.9582, 0.9667, 0.7679], ["O", 0.1544, 0.0248, 0.6673], ["O", 0.9489, 0.2027, 0.8311], ["O", 0.851, 0.4153, 0.9842], ["O", 0.8392, 0.0852, 0.9175], ["Hf", 0.1095, 0.6503, 0.6802], ["O", 0.5789, 0.1135, 0.7319], ["O", 0.5253, 0.2988, 0.7861], ["O", 0.5343, 0.5371, 0.5398], ["Zr", 0.6293, 0.6681, 0.5723], ["O", 0.9737, 0.5254, 0.5722], ["O", 0.3977, 0.3813, 0.5113], ["O", 0.5559, 0.8896, 0.8884], ["Zr", 0.1459, 0.3683, 0.6431], ["O", 0.8273, 0.5005, 0.8598], ["O", 0.1376, 0.2082, 0.6121], ["O", 0.6281, 0.7755, 0.6335], ["O", 0.0057, 0.3799, 0.8722], ["O", 0.789, 0.1689, 0.7548], ["Hf", 0.3697, 0.5938, 0.8553], ["O", 0.8709, 0.9252, 0.8499], ["Hf", 0.4106, 0.4519, 0.5785], ["O", 0.1655, 0.8587, 0.7784], ["O", 0.1098, 0.7343, 0.6188], ["O", 0.965, 0.5165, 0.7915], ["O", 0.6444, 0.9706, 0.79], ["O", 0.7707, 0.5892, 0.9324], ["O", 0.6605, 0.1222, 0.9757], ["Hf", 0.8697, 0.285, 0.7088], ["Zr", 0.6056, 0.9377, 0.6041], ["Zr", 0.3771, 0.4391, 0.6964], ["O", 0.395, 0.9172, 0.7578], ["O", 0.7264, 0.8981, 0.7094], ["Hf", 0.5556, 0.9308, 0.7276], ["O", 0.2247, 0.7466, 0.5419], ["Zr", 0.3095, 0.7446, 0.7464], ["O", 0.6748, 0.3039, 0.6578], ["O", 0.9968, 0.1334, 0.7201], ["Zr", 0.644, 0.1722, 0.7911], ["O", 0.471, 0.2988, 0.5898], ["O", 0.2586, 0.5126, 0.5638], ["O", 0.7601, 0.3226, 0.5618], ["O", 0.3145, 0.4074, 0.6354], ["O", 0.1815, 0.815, 0.6949], ["Hf", 0.1247, 0.6091, 0.5692], ["O", 0.9797, 0.7073, 0.8549], ["Zr", 0.8172, 0.8028, 0.6569], ["Zr", 0.1489, 0.1004, 0.5605], ["O", 0.0112, 0.3076, 0.9486], ["O", 0.6595, 0.1113, 0.8557], ["O", 0.3601, 0.1554, 0.8131], ["O", 0.0381, 0.07, 0.5156], ["O", 0.4654, 0.7256, 0.5795], ["O", 0.0469, 0.5435, 0.9268], ["Hf", 0.3941, 0.8493, 0.9057], ["Hf", 0.894, 0.3728, 0.8201], ["O", 0.0852, 0.8777, 0.8776], ["O", 0.2939, 0.1729, 0.5356], ["Zr", 0.3628, 0.848, 0.5534], ["Hf", 0.1736, 0.4037, 0.8944], ["O", 0.042, 0.9794, 0.5992], ["O", 0.2958, 0.9854, 0.9351], ["O", 0.7281, 0.3362, 0.8044], ["O", 0.0897, 0.5982, 0.5018], ["Zr", 0.0975, 0.9521, 0.7237], ["O", 0.2611, 0.4364, 0.9463], ["O", 0.5962, 0.1292, 0.6074], ["O", 0.944, 0.9467, 0.6798], ["O", 0.0427, 0.0523, 0.9254], ["O", 0.4125, 0.8384, 0.974], ["O", 0.5026, 0.5141, 0.8234], ["O", 0.1261, 0.0535, 0.8267], ["O", 0.823, 0.1418, 0.6713], ["Zr", 0.8834, 0.9672, 0.568], ["Zr", 0.1845, 0.0427, 0.8895], ["O", 0.3391, 0.8298, 0.6296], ["Zr", 0.3556, 0.3244, 0.8061], ["O", 0.1925, 0.3808, 0.7041], ["O", 0.7218, 0.5388, 0.6054], ["Hf", 0.9732, 0.2018, 0.8987], ["O", 0.1206, 0.5307, 0.633], ["O", 0.882, 0.4168, 0.4962], ["O", 0.7645, 0.9795, 0.619], ["Zr", 0.4473, 0.7117, 0.6512], ["O", 0.7527, 0.6285, 0.527], ["O", 0.1912, 0.0794, 0.7502], ["O", 0.8891, 0.8963, 0.5065], ["O", 0.7071, 0.7422, 0.8483], ["O", 0.7625, 0.095, 0.5449], ["Hf", 0.4613, 0.156, 0.5568], ["O", 0.7394, 0.5737, 0.7782], ["O", 0.5501, 0.4801, 0.719], ["O", 0.4824, 0.7735, 0.7112], ["O", 0.5665, 0.282, 0.9366], ["O", 0.7563, 0.8543, 0.9178], ["Hf", 0.8352, 0.6457, 0.8264], ["O", 0.2766, 0.7257, 0.8988], ["Hf", 0.1076, 0.6882, 0.8975], ["O", 0.6131, 0.6835, 0.9779], ["O", 0.9219, 0.1425, 0.5941], ["O", 0.1709, 0.627, 0.7459], ["Hf", 0.1778, 0.8862, 0.6286], ["O", 0.889, 0.9092, 0.9853], ["Zr", 0.9253, 0.9179, 0.9175], ["O", 0.2434, 0.9667, 0.5748], ["O", 0.0151, 0.5166, 0.7084], ["Hf", 0.1227, 0.4621, 0.758], ["O", 0.3254, 0.6262, 0.6881], ["Hf", 0.8269, 0.485, 0.5518], ["O", 0.5329, 0.9935, 0.6671], ["O", 0.3177, 0.9411, 0.857], ["Hf", 0.7607, 0.1893, 0.6022], ["O", 0.8167, 0.3015, 0.9006], ["O", 0.4612, 0.9896, 0.5742], ["Hf", 0.5527, 0.1811, 0.6719], ["Hf", 0.6553, 0.7158, 0.9134], ["O", 0.3535, 0.6909, 0.8034], ["O", 0.7929, 0.4366, 0.7116], ["Hf", 0.6934, 0.9257, 0.8516], ["O", 0.1715, 0.3123, 0.7952], ["Hf", 0.0684, 0.1776, 0.7824], ["O", 0.9741, 0.3239, 0.76], ["O", 0.9074, 0.7382, 0.7774], ["O", 0.6606, 0.8332, 0.5506], ["O", 0.3962, 0.9021, 0.4952], ["Hf", 0.0091, 0.8566, 0.8166], ["O", 0.0258, 0.7745, 0.9476], ["O", 0.7508, 0.6405, 0.6851], ["Hf", 0.6097, 0.4582, 0.7815], ["O", 0.432, 0.277, 0.6911], ["O", 0.1596, 0.2179, 0.8904], ["O", 0.1901, 0.5579, 0.8609], ["O", 0.8741, 0.8054, 0.5986], ["Zr", 0.2941, 0.0079, 0.7971], ["Hf", 0.8967, 0.4594, 0.9207], ["O", 0.3308, 0.4046, 0.8616], ["O", 0.9531, 0.7199, 0.6888], ["Hf", 0.696, 0.1883, 0.9134]]}, "structure_after_r2scan_melt": {"lattice_angstrom": [[11.782, 0.0, 0.0], [0.0, 11.782, 0.0], [0.0, 0.0, 30.818]], "sites_fractional": [["Ga", 0.9896, 0.9949, 0.4685], ["In", 0.2879, 0.3036, 0.4748], ["Ga", 0.9992, 0.4954, 0.4597], ["In", 0.217, 0.6963, 0.481], ["Ga", 0.502, 0.0103, 0.4815], ["In", 0.8095, 0.283, 0.4917], ["Ga", 0.5097, 0.4987, 0.4731], ["In", 0.7668, 0.7696, 0.4868], ["As", 0.123, 0.3677, 0.4208], ["As", 0.3886, 0.1353, 0.4332], ["As", 0.121, 0.8626, 0.4314], ["As", 0.3864, 0.6265, 0.4319], ["As", 0.6337, 0.3631, 0.4365], ["As", 0.8876, 0.1415, 0.4294], ["As", 0.6172, 0.8807, 0.437], ["As", 0.8752, 0.6388, 0.4283], ["Ga", 0.001, 0.2493, 0.3781], ["In", 0.2517, 0.0073, 0.3851], ["Ga", 0.0011, 0.753, 0.3808], ["In", 0.2552, 0.5054, 0.3794], ["Ga", 0.5077, 0.2519, 0.3831], ["In", 0.7484, 0.0043, 0.3856], ["Ga", 0.5006, 0.7595, 0.3855], ["In", 0.7454, 0.4993, 0.3843], ["As", 0.1151, 0.125, 0.3345], ["As", 0.385, 0.375, 0.3345], ["As", 0.1151, 0.625, 0.3345], ["As", 0.385, 0.875, 0.3345], ["As", 0.6151, 0.125, 0.3345], ["As", 0.885, 0.375, 0.3345], ["As", 0.6151, 0.625, 0.3345], ["As", 0.885, 0.875, 0.3345], ["Ga", 0.0, 0.0, 0.2867], ["In", 0.25, 0.25, 0.2867], ["Ga", 0.0, 0.5, 0.2867], ["In", 0.25, 0.75, 0.2867], ["Ga", 0.5, 0.0, 0.2867], ["In", 0.75, 0.25, 0.2867], ["Ga", 0.5, 0.5, 0.2867], ["In", 0.75, 0.75, 0.2867], ["As", 0.1151, 0.375, 0.2389], ["As", 0.385, 0.125, 0.2389], ["As", 0.1151, 0.875, 0.2389], ["As", 0.385, 0.625, 0.2389], ["As", 0.6151, 0.375, 0.2389], ["As", 0.885, 0.125, 0.2389], ["As", 0.6151, 0.875, 0.2389], ["As", 0.885, 0.625, 0.2389], ["Ga", 0.0, 0.25, 0.1911], ["In", 0.25, 0.0, 0.1911], ["Ga", 0.0, 0.75, 0.1911], ["In", 0.25, 0.5, 0.1911], ["Ga", 0.5, 0.25, 0.1911], ["In", 0.75, 0.0, 0.1911], ["Ga", 0.5, 0.75, 0.1911], ["In", 0.75, 0.5, 0.1911], ["As", 0.1151, 0.125, 0.1434], ["As", 0.385, 0.375, 0.1434], ["As", 0.1151, 0.625, 0.1434], ["As", 0.385, 0.875, 0.1434], ["As", 0.6151, 0.125, 0.1434], ["As", 0.885, 0.375, 0.1434], ["As", 0.6151, 0.625, 0.1434], ["As", 0.885, 0.875, 0.1434], ["Ga", 0.0038, 0.0036, 0.0961], ["In", 0.251, 0.245, 0.0935], ["Ga", 0.999, 0.5007, 0.0961], ["In", 0.2493, 0.7456, 0.0961], ["Ga", 0.5069, 0.9992, 0.096], ["In", 0.7455, 0.2526, 0.0902], ["Ga", 0.4964, 0.4986, 0.0948], ["In", 0.754, 0.7459, 0.0982], ["As", 0.1182, 0.3812, 0.0478], ["As", 0.381, 0.1067, 0.0474], ["As", 0.108, 0.876, 0.0481], ["As", 0.3863, 0.6262, 0.0463], ["As", 0.6032, 0.3708, 0.0418], ["As", 0.9019, 0.1356, 0.0448], ["As", 0.6345, 0.8832, 0.0531], ["As", 0.8697, 0.6083, 0.0492], ["Ga", 0.9825, 0.2943, 0.995], ["In", 0.2821, 0.9473, 0.0004], ["Ga", 0.9594, 0.7609, 0.0093], ["In", 0.2701, 0.478, 0.9969], ["Ga", 0.5218, 0.198, 0.999], ["In", 0.7905, 0.9855, 0.002], ["Ga", 0.5248, 0.7531, 0.0091], ["In", 0.7105, 0.5204, 0.9912], ["O", 0.0062, 0.7215, 0.6511], ["Zr", 0.4472, 0.269, 0.6577], ["Hf", 0.1707, 0.0062, 0.6552], ["O", 0.5924, 0.117, 0.6106], ["Hf", 0.6983, 0.2549, 0.589], ["O", 0.6699, 0.3923, 0.5523], ["O", 0.979, 0.4201, 0.8916], ["O", 0.4351, 0.269, 0.5883], ["Zr", 0.8746, 0.6983, 0.5991], ["O", 0.6943, 0.7586, 0.7921], ["O", 0.1212, 0.4625, 0.7269], ["O", 0.3507, 0.4907, 0.7638], ["O", 0.8848, 0.4081, 0.9706], ["O", 0.6382, 0.6846, 0.9769], ["Hf", 0.0475, 0.6135, 0.7041], ["O", 0.5993, 0.882, 0.9237], ["O", 0.6056, 0.5286, 0.794], ["O", 0.717, 0.9413, 0.5702], ["Zr", 0.6409, 0.8873, 0.6213], ["O", 0.8267, 0.3451, 0.6157], ["O", 0.3983, 0.4206, 0.5068], ["O", 0.8626, 0.0752, 0.837], ["Zr", 0.4822, 0.6622, 0.6411], ["O", 0.2628, 0.1921, 0.8974], ["O", 0.8128, 0.1108, 0.6365], ["O", 0.286, 0.9119, 0.691], ["O", 0.4241, 0.1312, 0.8146], ["O", 0.6813, 0.4306, 0.7287], ["Hf", 0.434, 0.1911, 0.8764], ["O", 0.8021, 0.2518, 0.9012], ["Hf", 0.4411, 0.9968, 0.6808], ["O", 0.2986, 0.8358, 0.7885], ["O", 0.0146, 0.5966, 0.5818], ["O", 0.4428, 0.3878, 0.7035], ["O", 0.0296, 0.2204, 0.945], ["O", 0.8119, 0.4953, 0.8473], ["O", 0.6462, 0.1011, 0.992], ["Hf", 0.7456, 0.4306, 0.7916], ["Zr", 0.6948, 0.1469, 0.6876], ["Zr", 0.1605, 0.6847, 0.6076], ["O", 0.1777, 0.7123, 0.7358], ["O", 0.0507, 0.0925, 0.612], ["Hf", 0.6199, 0.8631, 0.7453], ["O", 0.9387, 0.8514, 0.5798], ["Zr", 0.3439, 0.7762, 0.7294], ["O", 0.4174, 0.9382, 0.5257], ["O", 0.2114, 0.7663, 0.5426], ["Zr", 0.4253, 0.9664, 0.8129], ["O", 0.2164, 0.3114, 0.538], ["O", 0.488, 0.5259, 0.5897], ["O", 0.6077, 0.9714, 0.7963], ["O", 0.2197, 0.5244, 0.5752], ["O", 0.6046, 0.1139, 0.8678], ["Hf", 0.0714, 0.4534, 0.5525], ["O", 0.4284, 0.8537, 0.9815], ["Zr", 0.7603, 0.4462, 0.6684], ["Zr", 0.1318, 0.1615, 0.5604], ["O", 0.2507, 0.9075, 0.9361], ["O", 0.4518, 0.9341, 0.7433], ["O", 0.1358, 0.446, 0.951], ["O", 0.0377, 0.0689, 0.5209], ["O", 0.5952, 0.7311, 0.5985], ["O", 0.1727, 0.6114, 0.8184], ["Hf", 0.2875, 0.4938, 0.825], ["Hf", 0.7899, 0.4158, 0.9051], ["O", 0.4754, 0.8179, 0.8479], ["O", 0.1761, 0.8744, 0.6157], ["Zr", 0.4593, 0.0971, 0.571], ["Hf", 0.1458, 0.3321, 0.8963], ["O", 0.3365, 0.7266, 0.6099], ["O", 0.4876, 0.1539, 0.9405], ["O", 0.4121, 0.6652, 0.9225], ["O", 0.1118, 0.5534, 0.4968], ["Zr", 0.8647, 0.7899, 0.7932], ["O", 0.0479, 0.7044, 0.9629], ["O", 0.0015, 0.8995, 0.7926], ["O", 0.9312, 0.7264, 0.7313], ["O", 0.8566, 0.7985, 0.8768], ["O", 0.6446, 0.6651, 0.8803], ["O", 0.478, 0.3473, 0.8716], ["O", 0.7005, 0.2835, 0.8106], ["O", 0.036, 0.9652, 0.6895], ["Zr", 0.8761, 0.9941, 0.5601], ["Zr", 0.1949, 0.0262, 0.8869], ["O", 0.4536, 0.9498, 0.6132], ["Zr", 0.9899, 0.3339, 0.7296], ["O", 0.0183, 0.6288, 0.8868], ["O", 0.9428, 0.4045, 0.506], ["Hf", 0.7067, 0.1175, 0.8118], ["O", 0.1835, 0.024, 0.8227], ["O", 0.5963, 0.5981, 0.5044], ["O", 0.5029, 0.8079, 0.6773], ["Zr", 0.9445, 0.2322, 0.6375], ["O", 0.7945, 0.8868, 0.7369], ["O", 0.0386, 0.3035, 0.585], ["O", 0.8642, 0.9271, 0.4985], ["O", 0.6315, 0.9719, 0.6825], ["O", 0.0673, 0.2628, 0.6786], ["Hf", 0.3584, 0.4207, 0.5738], ["O", 0.9195, 0.4329, 0.7808], ["O", 0.915, 0.4995, 0.6893], ["O", 0.1783, 0.5867, 0.6609], ["O", 0.4087, 0.4233, 0.9648], ["O", 0.8586, 0.8305, 0.9699], ["Hf", 0.555, 0.6779, 0.8275], ["O", 0.7986, 0.038, 0.9338], ["Hf", 0.9962, 0.5441, 0.9418], ["O", 0.4288, 0.5706, 0.8449], ["O", 0.5513, 0.1246, 0.52], ["O", 0.636, 0.4547, 0.9286], ["Hf", 0.3119, 0.8745, 0.5729], ["O", 0.374, 0.9897, 0.8778], ["Zr", 0.0131, 0.8034, 0.9067], ["O", 0.7649, 0.5662, 0.6158], ["O", 0.8452, 0.2831, 0.6953], ["Hf", 0.0031, 0.5118, 0.8346], ["O", 0.3141, 0.3903, 0.6415], ["Hf", 0.6495, 0.5626, 0.5631], ["O", 0.6322, 0.3038, 0.6517], ["O", 0.2853, 0.4365, 0.8886], ["Hf", 0.9129, 0.852, 0.6899], ["O", 0.0577, 0.172, 0.8631], ["O", 0.5155, 0.1479, 0.6974], ["Hf", 0.4141, 0.8298, 0.9154], ["Hf", 0.4605, 0.4889, 0.9095], ["O", 0.1341, 0.394, 0.8322], ["O", 0.812, 0.1771, 0.5483], ["Hf", 0.7337, 0.7438, 0.9226], ["O", 0.3811, 0.6135, 0.6955], ["Hf", 0.2785, 0.4736, 0.6988], ["O", 0.0176, 0.1947, 0.765], ["O", 0.7908, 0.815, 0.6455], ["O", 0.7841, 0.676, 0.5428], ["O", 0.2705, 0.0626, 0.5732], ["Hf", 0.025, 0.0773, 0.808], ["O", 0.0284, 0.9814, 0.9097], ["O", 0.3232, 0.1178, 0.6586], ["Hf", 0.5253, 0.524, 0.7345], ["O", 0.5995, 0.5703, 0.6768], ["O", 0.1387, 0.8252, 0.8646], ["O", 0.8234, 0.5934, 0.937], ["O", 0.5042, 0.7121, 0.7566], ["Zr", 0.1382, 0.777, 0.8025], ["Hf", 0.9224, 0.133, 0.9041], ["O", 0.9744, 0.67, 0.8056], ["O", 0.7329, 0.121, 0.747], ["Hf", 0.6302, 0.0507, 0.9278]]}, "structure_after_r2scan": {"lattice_angstrom": [[11.782, 0.0, 0.0], [0.0, 11.782, 0.0], [0.0, 0.0, 30.818]], "sites_fractional": [["Ga", 0.9802, 0.9965, 0.4698], ["In", 0.288, 0.308, 0.4735], ["Ga", 0.997, 0.4951, 0.459], ["In", 0.2073, 0.6987, 0.4804], ["Ga", 0.4949, 0.0056, 0.4794], ["In", 0.7917, 0.2988, 0.4949], ["Ga", 0.5056, 0.5045, 0.4722], ["In", 0.7539, 0.7569, 0.4838], ["As", 0.1212, 0.3665, 0.4212], ["As", 0.3801, 0.1325, 0.4321], ["As", 0.1118, 0.8648, 0.4331], ["As", 0.38, 0.6322, 0.4312], ["As", 0.6258, 0.3644, 0.4353], ["As", 0.8781, 0.1461, 0.4318], ["As", 0.613, 0.8756, 0.435], ["As", 0.875, 0.6357, 0.4274], ["Ga", 0.9967, 0.2435, 0.3792], ["In", 0.2468, 0.9988, 0.3844], ["Ga", 0.9991, 0.7514, 0.3807], ["In", 0.2551, 0.5057, 0.3799], ["Ga", 0.5044, 0.2491, 0.3834], ["In", 0.7499, 0.0042, 0.3853], ["Ga", 0.4996, 0.7538, 0.3833], ["In", 0.744, 0.4954, 0.3829], ["As", 0.1151, 0.125, 0.3345], ["As", 0.385, 0.375, 0.3345], ["As", 0.1151, 0.625, 0.3345], ["As", 0.385, 0.875, 0.3345], ["As", 0.6151, 0.125, 0.3345], ["As", 0.885, 0.375, 0.3345], ["As", 0.6151, 0.625, 0.3345], ["As", 0.885, 0.875, 0.3345], ["Ga", 0.0, 0.0, 0.2867], ["In", 0.25, 0.25, 0.2867], ["Ga", 0.0, 0.5, 0.2867], ["In", 0.25, 0.75, 0.2867], ["Ga", 0.5, 0.0, 0.2867], ["In", 0.75, 0.25, 0.2867], ["Ga", 0.5, 0.5, 0.2867], ["In", 0.75, 0.75, 0.2867], ["As", 0.1151, 0.375, 0.2389], ["As", 0.385, 0.125, 0.2389], ["As", 0.1151, 0.875, 0.2389], ["As", 0.385, 0.625, 0.2389], ["As", 0.6151, 0.375, 0.2389], ["As", 0.885, 0.125, 0.2389], ["As", 0.6151, 0.875, 0.2389], ["As", 0.885, 0.625, 0.2389], ["Ga", 0.0, 0.25, 0.1911], ["In", 0.25, 0.0, 0.1911], ["Ga", 0.0, 0.75, 0.1911], ["In", 0.25, 0.5, 0.1911], ["Ga", 0.5, 0.25, 0.1911], ["In", 0.75, 0.0, 0.1911], ["Ga", 0.5, 0.75, 0.1911], ["In", 0.75, 0.5, 0.1911], ["As", 0.1151, 0.125, 0.1434], ["As", 0.385, 0.375, 0.1434], ["As", 0.1151, 0.625, 0.1434], ["As", 0.385, 0.875, 0.1434], ["As", 0.6151, 0.125, 0.1434], ["As", 0.885, 0.375, 0.1434], ["As", 0.6151, 0.625, 0.1434], ["As", 0.885, 0.875, 0.1434], ["Ga", 0.0036, 0.0058, 0.0953], ["In", 0.2503, 0.2464, 0.0937], ["Ga", 0.0012, 0.4988, 0.0963], ["In", 0.2509, 0.7464, 0.0951], ["Ga", 0.5035, 0.9995, 0.0957], ["In", 0.7485, 0.2513, 0.0914], ["Ga", 0.4988, 0.4947, 0.0932], ["In", 0.7539, 0.7451, 0.0982], ["As", 0.1177, 0.3802, 0.0467], ["As", 0.3798, 0.1103, 0.045], ["As", 0.1099, 0.874, 0.0481], ["As", 0.3869, 0.6232, 0.0461], ["As", 0.6051, 0.3667, 0.0412], ["As", 0.9026, 0.1377, 0.0452], ["As", 0.6354, 0.8841, 0.0531], ["As", 0.87, 0.6067, 0.0499], ["Ga", 0.9829, 0.2916, 0.9935], ["In", 0.2817, 0.9455, 0.9997], ["Ga", 0.9654, 0.7572, 0.0108], ["In", 0.2692, 0.4794, 0.9955], ["Ga", 0.5217, 0.1982, 0.9963], ["In", 0.7905, 0.9857, 0.0027], ["Ga", 0.5239, 0.7532, 0.0101], ["In", 0.7103, 0.5219, 0.9931], ["O", 0.0089, 0.7226, 0.6504], ["Zr", 0.4534, 0.2676, 0.6548], ["Hf", 0.176, 0.0013, 0.653], ["O", 0.5756, 0.1451, 0.6123], ["Hf", 0.7086, 0.2528, 0.592], ["O", 0.682, 0.3873, 0.5504], ["O", 0.9754, 0.4172, 0.8929], ["O", 0.4129, 0.2628, 0.5842], ["Zr", 0.8766, 0.6993, 0.5981], ["O", 0.6993, 0.7508, 0.7901], ["O", 0.127, 0.4697, 0.7311], ["O", 0.3527, 0.49, 0.7629], ["O", 0.8845, 0.4058, 0.9709], ["O", 0.6389, 0.684, 0.9783], ["Hf", 0.0518, 0.6153, 0.7051], ["O", 0.5989, 0.8784, 0.9241], ["O", 0.6033, 0.5265, 0.7936], ["O", 0.6995, 0.9474, 0.5718], ["Zr", 0.6354, 0.8719, 0.6233], ["O", 0.8332, 0.3531, 0.6166], ["O", 0.3969, 0.4257, 0.5063], ["O", 0.8589, 0.0776, 0.8368], ["Zr", 0.4833, 0.6511, 0.6397], ["O", 0.2591, 0.1908, 0.8929], ["O", 0.8076, 0.1296, 0.6343], ["O", 0.2964, 0.9094, 0.6874], ["O", 0.4252, 0.1294, 0.8129], ["O", 0.6859, 0.4267, 0.73], ["Hf", 0.433, 0.187, 0.8752], ["O", 0.797, 0.2465, 0.9032], ["Hf", 0.4498, 0.0006, 0.6793], ["O", 0.3042, 0.8477, 0.787], ["O", 0.0136, 0.5971, 0.5798], ["O", 0.4453, 0.3838, 0.7039], ["O", 0.0303, 0.2231, 0.9426], ["O", 0.8061, 0.4879, 0.8498], ["O", 0.6465, 0.1025, 0.9896], ["Hf", 0.7393, 0.4225, 0.7931], ["Zr", 0.6978, 0.1542, 0.6894], ["Zr", 0.1622, 0.6801, 0.6067], ["O", 0.1767, 0.7231, 0.7356], ["O", 0.0678, 0.1058, 0.6162], ["Hf", 0.6227, 0.8546, 0.7426], ["O", 0.9258, 0.8637, 0.5843], ["Zr", 0.3443, 0.7782, 0.7285], ["O", 0.416, 0.9323, 0.5244], ["O", 0.2158, 0.7589, 0.5426], ["Zr", 0.4337, 0.9636, 0.8115], ["O", 0.209, 0.3123, 0.5355], ["O", 0.4917, 0.5185, 0.5892], ["O", 0.612, 0.9631, 0.7936], ["O", 0.2171, 0.5239, 0.5748], ["O", 0.5999, 0.0985, 0.8664], ["Hf", 0.0698, 0.4527, 0.5501], ["O", 0.4279, 0.8522, 0.9815], ["Zr", 0.7626, 0.4509, 0.6695], ["Zr", 0.1317, 0.1599, 0.5596], ["O", 0.2548, 0.9101, 0.9349], ["O", 0.4594, 0.9307, 0.7401], ["O", 0.1381, 0.443, 0.9482], ["O", 0.0278, 0.0676, 0.523], ["O", 0.5948, 0.7192, 0.5962], ["O", 0.2004, 0.6418, 0.8213], ["Hf", 0.2848, 0.5045, 0.8235], ["Hf", 0.7886, 0.4099, 0.9087], ["O", 0.4757, 0.8159, 0.8481], ["O", 0.1778, 0.8712, 0.6134], ["Zr", 0.456, 0.0961, 0.5691], ["Hf", 0.1444, 0.3318, 0.893], ["O", 0.3406, 0.7221, 0.6104], ["O", 0.4872, 0.1507, 0.9385], ["O", 0.416, 0.6644, 0.9226], ["O", 0.1112, 0.5523, 0.4955], ["Zr", 0.8677, 0.7884, 0.7884], ["O", 0.0498, 0.6994, 0.9641], ["O", 0.9914, 0.9062, 0.7918], ["O", 0.9359, 0.7295, 0.7291], ["O", 0.8556, 0.8016, 0.8805], ["O", 0.6489, 0.6651, 0.8787], ["O", 0.4886, 0.3393, 0.8735], ["O", 0.6956, 0.2763, 0.8126], ["O", 0.04, 0.9631, 0.6866], ["Zr", 0.8539, 0.9939, 0.5554], ["Zr", 0.1948, 0.0205, 0.8854], ["O", 0.4587, 0.9465, 0.6116], ["Zr", 0.9928, 0.3424, 0.7309], ["O", 0.0165, 0.6285, 0.8875], ["O", 0.9354, 0.4112, 0.506], ["Hf", 0.7043, 0.1107, 0.8121], ["O", 0.171, 0.0123, 0.8206], ["O", 0.604, 0.5957, 0.5027], ["O", 0.5166, 0.8004, 0.675], ["Zr", 0.954, 0.2399, 0.638], ["O", 0.7951, 0.884, 0.7332], ["O", 0.0362, 0.3033, 0.582], ["O", 0.8563, 0.9188, 0.4969], ["O", 0.6351, 0.9774, 0.6797], ["O", 0.0739, 0.2905, 0.6772], ["Hf", 0.3544, 0.4206, 0.573], ["O", 0.9112, 0.4358, 0.7804], ["O", 0.9191, 0.5045, 0.6919], ["O", 0.18, 0.5833, 0.6607], ["O", 0.405, 0.4191, 0.9636], ["O", 0.8652, 0.8308, 0.9721], ["Hf", 0.5564, 0.6756, 0.8267], ["O", 0.7991, 0.0298, 0.9331], ["Hf", 0.997, 0.5426, 0.9425], ["O", 0.4332, 0.5665, 0.8459], ["O", 0.5452, 0.1185, 0.5169], ["O", 0.6346, 0.4529, 0.931], ["Hf", 0.3189, 0.8703, 0.5724], ["O", 0.3712, 0.9886, 0.8751], ["Zr", 0.0056, 0.8072, 0.9095], ["O", 0.7683, 0.5663, 0.6153], ["O", 0.8503, 0.2852, 0.696], ["Hf", 0.9833, 0.5165, 0.8363], ["O", 0.3216, 0.3942, 0.6398], ["Hf", 0.6535, 0.5589, 0.5627], ["O", 0.6373, 0.3151, 0.6526], ["O", 0.288, 0.4285, 0.8841], ["Hf", 0.9132, 0.8514, 0.6859], ["O", 0.0515, 0.1764, 0.8607], ["O", 0.5216, 0.1545, 0.6986], ["Hf", 0.4169, 0.827, 0.9146], ["Hf", 0.4602, 0.4824, 0.9088], ["O", 0.1245, 0.4145, 0.8319], ["O", 0.8034, 0.1735, 0.5457], ["Hf", 0.7308, 0.7441, 0.9236], ["O", 0.3828, 0.6121, 0.6951], ["Hf", 0.2826, 0.4709, 0.6989], ["O", 0.0226, 0.1981, 0.7628], ["O", 0.7852, 0.8017, 0.6457], ["O", 0.784, 0.6791, 0.5429], ["O", 0.2704, 0.0548, 0.5705], ["Hf", 0.0194, 0.0813, 0.8066], ["O", 0.0295, 0.9858, 0.9116], ["O", 0.3324, 0.1183, 0.6573], ["Hf", 0.526, 0.5187, 0.7342], ["O", 0.6022, 0.5644, 0.6767], ["O", 0.1349, 0.8308, 0.8678], ["O", 0.8236, 0.5922, 0.9381], ["O", 0.5032, 0.7115, 0.757], ["Zr", 0.1447, 0.7958, 0.8044], ["Hf", 0.9214, 0.1299, 0.9038], ["O", 0.9807, 0.6725, 0.8052], ["O", 0.7387, 0.1196, 0.748], ["Hf", 0.6307, 0.0462, 0.9267]]}, "definitions": "The barrier for holes is the channel's valence edge less the insulator's, and that for electrons is the insulator's conduction edge less the channel's. By our own rule, the glass's valence edge passes over one filled level for every 20 anions, which in oxides usually puts it 0.2 to 0.7 eV under the highest, and with nitrogen can put it further. Its conduction edge passes over up to as many empty levels that are spread over fewer than ten atoms.", "run_times": ["r²SCAN and HSE06 on the channel's crystal in our DFT code (8 atoms): 279 s on 16 vCPUs (AMD EPYC).", "melt, quench and vibrations of the glass with PET-MAD, 6 runs (99 atoms): 1,323 to 3,395 s each on 4 vCPUs (AMD EPYC, Intel Xeon).", "r²SCAN relaxation of the glass in our DFT code, 6 runs (99 atoms): 97 to 280 s each on 16 vCPUs (AMD EPYC, Intel Xeon).", "levels of the glass in our DFT code, once with HSE06 and twice with dielectric-dependent PBE0, 6 runs (99 atoms): 339 to 911 s each on 16 vCPUs (AMD EPYC, Intel Xeon).", "melt and quench of the insulator on the channel with PET-MAD, 4 runs (235 atoms): 1,181 to 1,835 s each on 16 vCPUs (AMD EPYC).", "r²SCAN dynamics of the stack in our DFT code, 156 runs (235 atoms): 1,021 to 9,040 s each on 16 vCPUs (AMD EPYC, Intel Xeon).", "r²SCAN relaxation of the stack in our DFT code, 8 runs (235 atoms): 294 to 699 s each on 16 vCPUs (AMD EPYC, Intel Xeon)."]}